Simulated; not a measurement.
{"formula": "TaV3Ru4", "space_group": "R-3m", "property": "relaxed structure and formation energy", "method": {"name": "r²SCAN", "program": "dft", "known_error": "On magnetic metals in our tests, it missed measured formation enthalpies by 0.08 eV per atom and volumes by 2% on average. Its competing phases and elements may have used any of our builds. Put on one zero, their energies agreed within 0.13 meV per atom in nine of ten, but about one magnetic run in fifty ended in another state."}, "notes": ["A learned potential took the relaxation's first steps, and DFT finished it. No distortion of lower symmetry was looked for, except any that an order of spins or orbitals brings, so the crystal may be unstable against one.", "The values with spin–orbit coupling rest on a further run, with no atom moved and the spins started along c. All the others leave it out.", "The hull is built from a list of measured and predicted phases of these elements, in the same method. Most of those were relaxed by a learned potential and then loosely by DFT, which in a few left the potential's cell as it was.", "In our tests the cohesive energies of 22 transition metals missed by 0.4 eV per atom on average, and a compound carries its elements' errors in proportion.", "The states at the Fermi level are averaged over about 0.1 eV.", "A label such as V1 counts that element's sites, in the structure's order.", "The formation energy is relative to bcc Ta, bcc V and hcp Ru.", "Our list of phases has no other structure of this formula, so none was compared.", "r²SCAN can give a metal moments that are too large, or that the real one lacks, and can choose the wrong order."], "values": {"formation_energy_eV_per_atom": -0.318, "energy_above_hull_meV_per_atom": 57, "cohesive_energy_eV_per_atom": 6.21, "band_gap_eV": 0.0, "states_at_fermi_level_per_eV_per_atom": 0.8, "unenhanced_sommerfeld_coefficient_mJ_per_K2_per_mol_of_atoms": 1.89, "density_g_per_cm3": 10.84, "volume_Å3_per_atom": 14.13, "magnetic_order": "ferromagnetic", "kind_of_order_is_decided_in_this_method": true, "net_moment_μB_per_formula_unit": 3.18, "formation_energy_with_spin_orbit_eV_per_atom": -0.32, "band_gap_with_spin_orbit_eV": 0.0, "states_at_fermi_level_with_spin_orbit_per_eV_per_atom": 0.79, "dimensions_of_bonding": 3, "is_polar": false, "nearest_neighbours_Å": {"V–Ru": 2.54, "Ta–Ru": 2.6}, "neighbours": {"Ta": "8 Ru (2 at 2.60 and 6 at 2.63 Å) and 6 V at 3.15 Å", "V1": "8 Ru (6 at 2.65 and 2 at 2.66 Å) and 6 V at 2.95 Å", "V2": "8 Ru at 2.54 to 2.81 Å, 3 V at 2.95 Å and 3 Ta at 3.15 Å", "Ru1": "7 V (1 at 2.54, 3 at 2.57 and 3 at 2.65 Å), 1 Ta at 2.60 Å and 6 Ru (3 at 3.02 and 3 at 3.11 Å)", "Ru2": "3 Ta at 2.63 Å, 5 V (1 at 2.66, 3 at 2.70 and 1 at 2.81 Å) and 6 Ru (3 at 3.02 and 3 at 3.04 Å)"}, "lowest_mixture_of_other_formulas": [{"formula": "V5Ru3", "space_group": "Cmmm", "share_of_atoms": 0.5, "formation_energy_eV_per_atom": -0.367, "structure_is_from": "Alexandria"}, {"formula": "Ta2VRu5", "space_group": "Pbam", "share_of_atoms": 0.5, "formation_energy_eV_per_atom": -0.384, "structure_is_by_analogy": true}], "energy_above_that_mixture_meV_per_atom": 57}, "structure": {"cell": {"a": 4.296, "c": 21.219}, "sites": [["Ta", "3a", 0, 0, 0], ["V", "3b", 0, 0, 0.5], ["V", "6c", 0, 0, 0.242], ["Ru", "6c", 0, 0, 0.1224], ["Ru", "6c", 0, 0, 0.3746]], "relaxed_in": "r²SCAN", "before_relaxation": {"source": "a calculated one from the Alexandria database", "space_group": "R-3m", "cell": {"a": 4.32, "c": 21.382}, "sites": [["Ta", "3a", 0, 0, 0], ["V", "3b", 0, 0, 0.5], ["V", "6c", 0, 0, 0.2411], ["Ru", "6c", 0, 0, 0.1219], ["Ru", "6c", 0, 0, 0.3747]]}}, "run_times": {"relaxation_and_ground_state": ["The learned potential PET-OMat, first guess at the structure, which DFT may not use (8 atoms): 9 s on 4 vCPUs (Intel Xeon).", "r²SCAN single point, 6 runs (8 atoms): from 9 s (500 k-points, light settings) to 27 s (500 k-points, spin-polarised, light settings) on 4 vCPUs (AMD EPYC), summing to 92 s.", "r²SCAN single point, 10 runs (spin-polarised): from 11 s (16 atoms, 432 k-points) to 1.8 min (32 atoms, 128 k-points, light settings) on 16 vCPUs, summing to 5.0 min.", "r²SCAN relaxation, 3 runs (spin-polarised, 5 steps): from 13 s (8 atoms, 392 k-points) to 36 s (16 atoms, 432 k-points) on 16 vCPUs (AMD EPYC), summing to 81 s.", "r²SCAN single point with band energies (8 atoms, 864 k-points, bands at 213 k-points, spin-polarised): 12 s on 16 vCPUs (AMD EPYC).", "r²SCAN single point with density of states (8 atoms, 196 k-points, 1,568-point k-mesh for the density of states, spin-polarised): 11 s on 16 vCPUs (AMD EPYC).", "r²SCAN+SOC single point with density of states (8 atoms, 196 k-points, 1,568-point k-mesh for the density of states): 36 s on 16 vCPUs (AMD EPYC).", "Together these used 2.1 vCPU-hours."]}}